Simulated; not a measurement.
{"material": "amorphous Ge₃₇Sb₅Se₅₈", "family": "infrared chalcogenide glasses", "design": {"base": "Se", "second": "Sb", "second_percent": 5, "third": "Ge", "third_percent": 37, "fourth": null, "fourth_percent": 0}, "nominal_atomic_percent": {"Ge": 37.0, "Sb": 5.0, "Se": 58.0}, "method": "One cell of this glass, which learned potentials quenched from the melt and DFT then relaxed. One cell's values scatter about the glass's. The melts were cooled under a load, which was chosen to bring six trial glasses near their measured densities. So fast a quench leaves more disorder than a real glass has, and the composition may really crystallise or unmix. VASP then calculated the cells in r²SCAN+rVV10 at one k-point, without spin. A cell counts as relaxed if no force is over 0.15 eV/Å. A learned potential proposes how the ions follow a strain or a field, and directions in which it slides are pinned. That can leave one cell's modulus a fifth too high. The moduli are Voigt's averages, an upper bound. Neighbours are counted within 0.4 Å of the sum of their covalent radii but not across four-membered rings, and their means are over the atoms. The mean bond length averages each kind of bond's median. The formation energy is from the elements' crystals and molecules, whose runs had their own cutoff and k-meshes, with no correction. The electrons' responses are plain r²SCAN's. The spectrum is of independent electrons on a finer mesh, with the empty bands raised by HSE06's shift. Tauc's line is fitted where α is 100,000 to 400,000 per cm. The index is at 1550 nm, from that spectrum alone. The index leaves out the defects' absorption, below the Tauc gap or under 0.25 eV in r²SCAN. A nearly gapless cell's index can be a fifth from the others'.", "check_against_measurements": {"summary": "Against measurements on chalcogenide films and glasses, this method's mean error, and its root-mean-square error in a change, were: density 3% low and 4% (32 cases, and 1 with no value); Young's modulus 14% low and 20% (32 cases); index 7% high and 11% (18 cases); dielectric constant κ 4% high and 24% (8 cases, and 2 with no value); Tauc gap 22% low and 29% (27 cases). Over amorphous materials of all sorts, they were 1% high and 2% for 50 bond lengths, and 1% high and 13% for 53 coordination numbers. Between like materials the Tauc gap did no better than predicting no change. There were too few cases to judge dielectric constant κ. No formation energy or thermal conductivity was compared.", "properties": {"density": {"bar": "met", "least_change_taken_as_resolved": "10%"}, "Young's modulus": {"bar": "missed, with an error in a change of 20%, against a bar of 13% and 44% for predicting no change", "least_change_taken_as_resolved": "22%"}, "refractive index": {"bar": "missed, with an error in a change of 11%, against a bar of 3.5% and 22% for predicting no change", "least_change_taken_as_resolved": "13%"}, "mean bond length": {"bar": "missed, with an error in a change of 2.7% among films, against a bar of 2% and 22% for predicting no change", "least_change_taken_as_resolved": "4%"}, "mean coordination number": {"bar": "missed, with an error in a change of 13% (15% among films), against a bar of 10% and 69% for predicting no change", "least_change_taken_as_resolved": "17%"}}, "failed": {"Tauc gap, between like materials": "an error in a change of 29%, against a bar of 9% and 24% for predicting no change"}}, "atoms_in_the_cell": {"Ge": 37, "Sb": 6, "Se": 58}, "density_g_per_cm3": 4.626, "youngs_modulus_gpa": 24.789, "mean_coordination": 2.772, "mean_bond_length_angstrom": 2.452, "formation_energy_ev_per_atom": -0.173, "bulk_modulus_gpa": 17.804, "shear_modulus_gpa": 9.775, "failures": [], "structure_from_the_learned_potential": {"cubic_cell_side_angstrom": 14.149, "positions_angstrom": {"Ge": [[6.818, 8.994, 6.304], [1.672, 4.377, 6.809], [10.52, 3.487, 0.331], [3.51, 5.157, 1.312], [13.15, 6.157, 5.028], [13.331, 8.257, 11.745], [9.955, 0.363, 8.513], [13.257, 4.723, 11.961], [9.717, 1.885, 2.168], [4.679, 1.735, 1.418], [13.03, 3.888, 0.249], [6.368, 13.226, 2.955], [5.485, 5.158, 6.917], [1.223, 7.784, 2.728], [9.219, 12.246, 11.133], [2.162, 11.537, 7.336], [7.936, 5.478, 7.419], [12.63, 4.968, 8.316], [3.335, 3.078, 9.117], [9.628, 13.493, 2.07], [4.991, 4.657, 3.251], [6.143, 9.728, 12.114], [1.1, 0.789, 10.871], [7.473, 4.779, 3.147], [6.594, 2.346, 8.989], [0.615, 11.545, 10.567], [2.841, 0.024, 12.58], [9.978, 10.504, 4.333], [3.004, 8.787, 14.119], [12.907, 0.475, 1.508], [11.989, 8.723, 2.854], [9.761, 4.893, 5.713], [1.646, 13.015, 5.395], [4.873, 11.412, 5.493], [12.336, 13.987, 4.884], [6.177, 8.007, 0.897], [6.824, 13.826, 13.085]], "Sb": [[5.896, 6.693, 10.294], [10.12, 8.633, 11.244], [6.997, 4.132, 13.265], [1.394, 0.144, 2.024], [12.891, 2.242, 8.196], [3.971, 13.024, 8.684]], "Se": [[6.359, 11.275, 7.295], [11.488, 6.556, 6.798], [0.186, 10.267, 12.523], [7.587, 0.342, 8.225], [4.029, 13.665, 5.494], [12.259, 8.792, 9.713], [5.123, 2.107, 10.791], [5.071, 2.749, 7.116], [0.454, 3.13, 10.516], [9.247, 9.378, 6.256], [11.876, 6.325, 3.059], [4.436, 6.579, 13.767], [6.96, 11.465, 10.726], [9.258, 12.79, 4.357], [2.123, 0.838, 8.595], [2.967, 12.098, 11.057], [1.025, 13.133, 13.885], [11.023, 1.856, 9.986], [3.296, 8.8, 2.47], [8.293, 5.454, 1.024], [9.846, 9.48, 2.164], [4.366, 13.583, 1.366], [11.52, 5.328, 10.399], [5.89, 10.849, 3.464], [3.16, 9.859, 6.001], [12.254, 1.622, 13.626], [11.662, 12.584, 1.332], [9.327, 3.529, 12.405], [13.388, 13.482, 10.445], [9.024, 0.234, 12.073], [14.064, 4.0, 5.139], [8.21, 2.6, 3.878], [1.254, 5.546, 1.877], [7.799, 12.44, 0.938], [8.356, 6.537, 4.434], [11.522, 7.637, 13.195], [7.714, 7.655, 8.535], [12.288, 10.105, 4.752], [1.179, 12.034, 3.289], [0.724, 7.796, 5.066], [10.421, 10.856, 12.55], [7.98, 4.178, 9.479], [0.44, 0.899, 5.398], [5.1, 10.288, 0.046], [0.754, 6.513, 11.886], [4.074, 6.176, 8.52], [6.936, 1.882, 0.505], [10.897, 1.291, 6.484], [4.189, 5.95, 5.052], [3.28, 3.09, 0.051], [4.493, 8.847, 10.681], [0.619, 6.025, 8.234], [11.892, 1.886, 3.292], [10.282, 12.215, 8.965], [7.571, 8.019, 12.928], [4.435, 2.408, 3.667], [13.838, 9.076, 1.419], [0.535, 10.324, 8.543]]}}, "structure_relaxed_by_dft": {"cubic_cell_side_angstrom": 14.213, "positions_angstrom": {"Ge": [[6.753, 9.084, 6.481], [1.705, 4.075, 6.579], [10.736, 2.994, 0.321], [3.275, 5.174, 1.231], [13.176, 6.21, 5.051], [13.438, 8.208, 11.808], [10.013, 0.393, 8.397], [13.291, 4.611, 11.981], [9.606, 1.895, 2.409], [4.711, 1.771, 1.391], [13.174, 3.663, 0.15], [6.55, 13.318, 2.888], [5.393, 5.212, 6.94], [1.19, 7.845, 2.701], [9.293, 12.416, 11.163], [2.239, 11.575, 7.38], [7.888, 5.611, 7.286], [12.817, 4.996, 8.299], [3.544, 3.043, 9.597], [9.777, 13.583, 1.965], [4.525, 4.729, 3.298], [6.153, 9.781, 12.327], [1.067, 0.705, 10.979], [6.936, 5.119, 3.353], [6.78, 2.405, 8.965], [0.74, 11.481, 10.59], [2.883, 14.184, 12.653], [9.957, 10.566, 4.342], [3.103, 8.791, 0.01], [13.04, 0.281, 1.433], [12.023, 8.804, 2.872], [9.43, 5.264, 5.277], [1.716, 13.075, 5.455], [4.973, 11.547, 5.542], [12.413, 13.978, 4.858], [6.393, 7.778, 1.004], [6.845, 13.792, 13.169]], "Sb": [[5.981, 6.78, 10.319], [10.222, 8.821, 11.299], [7.073, 4.064, 13.346], [1.446, 0.073, 2.046], [12.962, 2.271, 8.143], [4.055, 13.137, 8.692]], "Se": [[6.369, 11.452, 7.432], [11.775, 6.662, 6.921], [0.412, 10.151, 12.533], [7.685, 0.514, 7.918], [4.086, 13.796, 5.64], [12.371, 8.837, 9.798], [5.492, 1.882, 10.867], [4.956, 2.827, 7.398], [0.345, 3.008, 10.533], [9.212, 9.429, 6.263], [11.852, 6.412, 3.086], [4.498, 6.55, 13.888], [6.94, 11.702, 11.108], [9.324, 12.864, 4.308], [2.242, 0.961, 8.777], [3.069, 12.152, 11.09], [1.215, 13.011, 14.0], [11.093, 1.822, 9.917], [3.331, 8.734, 2.532], [7.97, 5.529, 1.171], [9.888, 9.56, 2.145], [4.462, 13.675, 1.303], [11.645, 5.313, 10.372], [5.953, 10.985, 3.5], [3.27, 9.948, 5.979], [12.438, 1.346, 13.54], [11.824, 12.464, 1.409], [9.476, 3.729, 12.576], [13.526, 13.362, 10.382], [8.99, 0.337, 12.042], [14.031, 4.021, 4.997], [7.708, 3.394, 4.726], [1.002, 5.686, 1.646], [7.935, 12.377, 0.902], [7.853, 7.042, 4.317], [11.573, 7.74, 13.238], [7.762, 7.752, 8.564], [12.267, 10.119, 4.82], [1.345, 12.035, 3.357], [0.697, 7.837, 5.033], [10.574, 11.064, 12.562], [8.178, 4.258, 9.322], [0.487, 0.86, 5.387], [5.073, 10.386, 0.104], [0.739, 6.402, 11.894], [4.107, 6.348, 8.59], [7.025, 1.927, 0.654], [10.996, 1.334, 6.387], [3.711, 5.831, 5.261], [3.266, 3.079, 14.196], [4.596, 8.914, 10.766], [0.89, 5.7, 8.231], [12.039, 1.7, 3.159], [10.202, 12.289, 8.922], [7.649, 8.073, 13.031], [4.308, 2.398, 3.64], [13.888, 9.234, 1.466], [0.742, 10.216, 8.587]]}}, "run_times": ["melt and quench on a learned NEP in LAMMPS, and an anneal on PET-MAD-S 1.6, 6 runs (99 to 101 atoms): 696 to 2,013 s each on 4 vCPUs (AMD EPYC, Intel Xeon).", "r²SCAN+rVV10 relaxation in VASP, 6 runs (99 to 101 atoms): 324 to 1,508 s each on 16 vCPUs (AMD EPYC, Intel Xeon).", "r²SCAN response to a field in VASP, 4 runs (99 to 101 atoms): 1,054 to 2,129 s each on 16 vCPUs (AMD EPYC, Intel Xeon).", "r²SCAN+rVV10 force constants in VASP, 4 runs (99 to 101 atoms): 508 to 758 s each on 16 vCPUs (AMD EPYC).", "r²SCAN+rVV10 elastic constants in VASP, 6 runs (99 to 101 atoms): 630 to 1,256 s each on 16 vCPUs (AMD EPYC, Intel Xeon).", "HSE06 levels in VASP, 4 runs (99 to 101 atoms): 144 to 219 s each on 16 vCPUs (AMD EPYC, Intel Xeon).", "r²SCAN optical spectrum in VASP, 4 runs (99 to 101 atoms): 339 to 449 s each on 16 vCPUs (AMD EPYC, Intel Xeon)."]}